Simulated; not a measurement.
{"fragment": "Al(CH3CH(CH2)CH3)3F", "formula": "AlC12H27F", "abbreviations": {"CH3CH(CH2)CH3": "isobutyl, C4H9"}, "face": "RuAl(110)", "about": "Part of a network of reactions for the thermal atomic layer deposition of RuAl on itself. The slab was cut from the crystal at rev-vdW-DF2's lattice (a = 2.993 Å), and is 6.3 Å thick, with its lowest 50% of atoms held and Al and Ru outermost. In rev-vdW-DF2 its surface energy is 42% above that of the lowest face that was tried, (100), at chemical potentials midway between those of the film's equilibria with its two neighbouring solids. In rev-vdW-DF2's tests of this slab with Cl, CO and an adatom, a finer k-mesh than the energies' moved an energy of adsorption by up to 0.007 eV (0.4%), a wider cell (where the site was the same) by 0.01 eV (0.6%), and more held layers by 0.05 eV (2.7%), where the percentages are of those energies' mean size. The clean slab has no moment in rev-vdW-DF2, but r²SCAN+rVV10 has a magnetic state that is 1 meV an atom lower, which isn't used.", "method": "Plane-wave PAW DFT. rev-vdW-DF2 made the structures and vibrations, from starts that learned potentials proposed, and r²SCAN+rVV10, optB88-vdW and RPBE are single points on those structures. optB88-vdW is close kin to rev-vdW-DF2, so their agreement shows little, and RPBE has no dispersion, so it binds large fragments too weakly. A star marks what is adsorbed. Each fragment is alone in its cell on a clean face, where a film that grows is crowded and rough. Energies are electronic, with no zero-point energy unless they say so. The slab is Al56Ru56, with its lowest 56 atoms held, in a cell of 1.77 nm² by 25 Å, with a dipole correction. Its k-mesh is 2×2 shifted for structures and 3×3 shifted for energies, which are extrapolated from a Gaussian smearing of 0.2 eV. Each energy had a search for lower electronic states. rev-vdW-DF2's also tested for a magnet, and the other methods have spin only where it found one. Free molecules and solids were relaxed in rev-vdW-DF2 too, in cells and meshes of their own, and each method has one cutoff for them and the slab. Atoms count as bonded within 1.22 times the sum of their covalent radii plus 0.1 Å, and hollows of different stacking aren't told apart. Wavenumbers are with the slab held still, so by the reduced mass the stretch of a bond to one of its atoms is too low, by up to about half where that atom is much the lighter.", "search": "The learned potential PET-MAD relaxed 112 starts, which were made by docking it at random sites. It then tried 96 changes to the lowest. Another learned potential relaxed 144 more starts. DFT relaxed 4 of the proposed structures.", "known_errors": ["Against 9 binding energies of H, O and small molecules on Ru, Rh and Ir, derived from measurements, the mean absolute error was 0.33 eV (29% of the mean size) in rev-vdW-DF2, 0.49 (43%) in r²SCAN+rVV10, 0.33 (29%) in optB88-vdW and 0.29 (25%) in RPBE. In rev-vdW-DF2, all of them were too strong. RPBE's error is mostly that of NH₃ and two alkanes, which it binds too weakly or not at all. In rev-vdW-DF2, 7 differences between them of over 0.2 eV (0.61 on average) were 25% off, and 100% had the right sign. So rev-vdW-DF2 missed our pass mark (0.2 eV and 25%, with differences under 50% off and 85% right in sign). Trends between faces are barely tested. No measured case had a halogen, a precursor or a large ligand, or was on Mo or a compound.", "In all 26 whole reactions that were checked against tabulated enthalpies (of metal halides, carbonyls and RuO₄), all four methods put the way from the gaseous precursor to the film too far uphill, by a mean 1.6 to 1.9 eV a molecule (47% to 57% of the mean size). Their spread doesn't show this error, and how it's shared among the steps is unknown.", "A random 75 early fragments were searched again, about three times as hard and from another seed. In rev-vdW-DF2 that found a state over 0.1 eV lower (3% of a mean formation energy) in 6 of them, by at most 0.8 eV. The larger ones among them had had about 50 to 65 starts on PET-MAD, where later ones have 112."], "first_starts_that_became_something_else_on_PET-MAD": {"Al(CH3CH(CH2)CH3)3* + F*": 15, "Al(CH3CH(CH2)CH3)2F* + CH3CH(CH2)CH3*": 13, "Al(CH3CH(CH2)CH3)F* + 2 CH3CH(CH2)CH3*": 2}, "formation_energy_eV": {"reaction": "Al(solid) + 12 CH4(g) + HF(g) → Al(CH3CH(CH2)CH3)3F* + 11 H2(g)", "rev-vdW-DF2": 4.51, "r²SCAN+rVV10": 5.08, "optB88-vdW": 3.98, "RPBE": 9.0, "range": "5.02 eV, 89% of their mean size (1.10 eV without RPBE)", "signs": "agree"}, "in_rev-vdW-DF2": {"bonded": "H to 1 Ru; F to 1 Al", "bonds_to_the_slab_Å": {"H17–Ru(s)": [1.93], "F41–Al(s)": [1.87]}, "own_bonds_Å": {"Al1–C2": 1.99, "C2–C5": 1.54, "C5–C7": 1.53, "C5–C11": 1.53, "Al1–C15": 2.04, "C15–H17": 1.15, "C15–C18": 1.53, "C18–C20": 1.53, "C18–C24": 1.52, "Al1–C28": 2.0, "C28–C31": 1.53, "C31–H32": 1.16, "C31–C33": 1.53, "C31–C37": 1.53, "Al1–F41": 1.85}, "bader_charge_e": -0.77, "bader_charges_e": {"Al1": 2.32, "C2": -0.64, "C5": 0.09, "C7": 0.02, "C11": 0.01, "C15": -0.61, "C18": 0.09, "C20": 0.02, "C24": 0.02, "C28": -0.63, "C31": 0.08, "C33": 0.01, "C37": 0.02, "F41": -0.95}, "work_function_eV": {"clean": 4.91, "with_it": 4.63}, "d_band_centre_of_the_bonded_atoms_when_clean_eV": -0.83, "largest_move_of_a_slab_atom_Å": 0.13, "poses_and_their_eV_above_it_on_the_structures_mesh": [["H to 1 Ru; F to 1 Al", 0.0], ["H to 1 Ru; F to 1 Al", 0.05], ["F to 1 Al", 0.11]], "structure_Å": "Al1 0.00 0.00 3.52; C2 0.95 1.17 4.83; H3 1.53 0.54 5.52; H4 0.15 1.63 5.45; C5 1.86 2.30 4.31; H6 2.09 2.98 5.15; C7 3.20 1.77 3.80; H8 3.86 2.58 3.46; H9 3.73 1.21 4.59; H10 3.06 1.08 2.95; C11 1.19 3.19 3.25; H12 1.82 4.06 3.00; H13 0.20 3.55 3.57; H14 1.04 2.62 2.29; C15 -1.64 0.86 2.66; H16 -1.25 1.86 2.39; H17 -1.65 0.12 1.78; C18 -3.04 0.94 3.28; H19 -3.64 1.70 2.74; C20 -2.94 1.41 4.74; H21 -2.40 2.36 4.82; H22 -3.95 1.56 5.17; H23 -2.42 0.67 5.36; C24 -3.79 -0.38 3.20; H25 -3.92 -0.70 2.12; H26 -3.25 -1.20 3.69; H27 -4.80 -0.31 3.62; C28 -0.19 -1.97 3.80; H29 -0.22 -2.18 4.89; H30 -1.18 -2.30 3.42; C31 0.88 -2.88 3.19; H32 0.88 -2.70 2.05; C33 0.57 -4.36 3.39; H34 1.32 -5.01 2.92; H35 -0.42 -4.62 2.98; H36 0.55 -4.59 4.47; C37 2.29 -2.55 3.69; H38 2.58 -1.51 3.44; H39 3.04 -3.22 3.25; H40 2.33 -2.66 4.78; F41 1.04 0.05 1.99; Ru(s) -1.62 0.89 0.01; Al(s) 0.86 0.03 0.13"}, "run_times": ["a search for a fragment's poses with the learned potential PET-MAD (153 atoms): 1,490 s on 16 vCPUs (Intel Xeon).", "relaxations with a learned potential, and not DFT (153 atoms): 35 s on one shared H100.", "rev-vdW-DF2 relaxation of a slab, 5 runs (112 to 153 atoms): 59 to 439 s each on 16 vCPUs (Intel Xeon).", "rev-vdW-DF2 single point on a slab, with a search for lower electronic states, 3 runs (112 to 153 atoms): 43 to 1,091 s each on 16 vCPUs (AMD EPYC, Intel Xeon).", "r²SCAN+rVV10 single point on a slab, with a search for lower electronic states, 2 runs (112 to 153 atoms): 177 to 233 s each on 16 vCPUs (AMD EPYC).", "optB88-vdW single point on a slab, with a search for lower electronic states, 2 runs (112 to 153 atoms): 87 to 302 s each on 16 vCPUs (AMD EPYC, Intel Xeon).", "RPBE single point on a slab, with a search for lower electronic states, 2 runs (112 to 153 atoms): 69 to 97 s each on 16 vCPUs (AMD EPYC).", "rev-vdW-DF2 force constants of an adsorbate by finite differences in the DFT code, 7 runs (153 atoms): 997 to 3,759 s each on 16 vCPUs (AMD EPYC, Intel Xeon)."]}